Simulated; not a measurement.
{"formula": "SrGa4O7", "space_group": "C2/c", "property": "a calculation that gave no result", "of": {"calculation": "a search for hops in a learned potential", "settings": {"ion": "O", "by": "interstitial"}}, "method": {"name": "a search for hops in a learned potential, for the crystal as relaxed in r²SCAN", "program": "UPET 0.3.1, and the DFT code"}, "notes": ["The remaining notes are on the crystal's structure and ground state.", "The gap in r²SCAN is typically 20 to 30% too narrow, by our tests."], "structure": {"cell": {"a": 13.488, "b": 9.215, "c": 5.713, "beta": 105.82}, "sites": [["Sr", "4e", 0, 0.1867, 0.25], ["Ga", "8f", 0.1195, 0.4396, 0.7596], ["Ga", "8f", 0.1684, 0.0881, 0.797], ["O", "4e", 0, 0.4651, 0.25], ["O", "8f", 0.1162, 0.0455, 0.0528], ["O", "8f", 0.1205, 0.2576, 0.6466], ["O", "8f", 0.1887, 0.4375, 0.0947]], "relaxed_in": "r²SCAN", "starting_structure": "a measured one from the Crystallography Open Database"}, "ground_state": {"method": "r²SCAN", "program": "dft", "energy_above_hull_meV_per_atom": 4, "magnetic_order": "none"}, "notes_on_the_results": {"notes": ["No barrier is given for interstitial O, since the search in the learned potential failed to reach the saddle of a hop that may decide the barrier, and a second search, in PET-OMat, gave no sound path either. So DFT had no sound path to calculate. The search ran in the learned potential PET-MAD, in a supercell of 48 atoms that repeats every 8.9 Å, with the crystal's lattice held. The interstitial and its saddles were then relaxed again in a cell of 288 atoms (17.0 Å), whose energies are given. The potential has no notion of charge. The interstitial can rest in several forms. Form A is at (0.05, 0.74, 0.19), with 1 Ga at 1.90 Å and 1 O at 1.55 Å. Form B, which is 0.04 eV higher, is at (0.65, 0.65, 0.07), with 1 Ga at 1.88 Å and 1 O at 1.48 Å. Form C, which is 0.05 eV higher, is at (0.16, 0.08, 0.19), with 1 Ga at 1.89 Å and 1 O at 1.48 Å. Form D, which is 0.27 eV higher, is at (0.04, 0.02, 0.01), with 1 O at 1.52 Å. Form E, which is 0.26 eV higher, is at (0.21, 0.32, 0.16), with 1 Ga at 1.88 Å and 1 O at 1.49 Å. Form F, which is 0.48 eV higher, is a pair of O atoms 1.46 Å apart that share one O1 site. Form H, which is 0.55 eV higher, is at (0.01, 0.60, 0.20), with 2 Ga at 1.86 to 2.10 Å and 1 O at 1.49 Å. Form G is 0.53 eV higher. Energies are counted from the interstitial's lowest form. The interstitial's lowest hops are one from form C to form D, in which 2 atoms move together, by 1.00 and 0.91 Å, with its saddle at 0.30 eV; one from form B to form D, in which 2 atoms move together, by 1.07 and 1.00 Å, at 0.30 eV; one from form D to form E, in which 2 atoms move together, by 3.17 and 1.00 Å, at 0.41 eV (1.91 in the smaller cell); one from form E to form H, in which 2 atoms move together, by 2.81 and 1.15 Å, at 0.73 eV (2.24 in the smaller cell); one from form F to form H, in which 2 atoms move together, by 1.43 and 0.75 Å, at 0.79 eV. Of 80 candidate hops, 28 were followed to a saddle. As the potential relaxes them, without DFT, the hops that it followed to a saddle cross the crystal along c at 1.09 eV, which fails a check and may be far off. That figure doesn't count as a value. As the potential relaxes it, a form of the interstitial has equivalent places 0.7 Å apart, which the search counts as one. No saddle was sought for the step between them, so if the path needs that step, the barrier may be higher. Halfway along, and roughly relaxed by the potential in the smaller cell, 2 hops whose saddles weren't reached lie at 0.44 eV and 0.78 eV. The search broke down there, so that is no result. Their bands had their highest images at 6.03 eV and 8.33 eV when given up, which is no result either. The search was then repeated with PET-OMat as the potential. As the potential relaxes them, without DFT, the hops that it followed to a saddle cross the crystal along [101] at 0.61 eV, which fails a check and may be far off. That figure doesn't count as a value. Halfway along, and roughly relaxed by the potential in the smaller cell, 2 hops whose saddles weren't reached lie at 0.63 eV and 0.71 eV. The search broke down there, so that is no result. Their bands had their highest images at 10.81 eV and 18.91 eV when given up, which is no result either. Every barrier, place, length and energy here, but the perfect crystal's, comes from structures that the learned potential relaxed and DFT didn't. Fixed settings of the search for hops, unless a run says otherwise: BFGS relaxes the defect's forms to 0.015 eV/Å or for 150 steps, whichever comes first. A band starts with 5 to 9 images between its ends, and has springs of 1 eV/Å² and the improved tangent. FIRE moves it to 0.3 eV/Å or for 25 steps, and then, with its top image climbing and looser limits for the others, to 0.04 eV/Å or for 80 steps. A band that passes a resting place is split there. A top image that hasn't settled is then moved on its own, by BFGS. A hop is given up if its ends relax to other places, if over 0.12 eV/Å is left on its top image, or if an atom jumps over 2.2 Å between images. In a larger cell BFGS relaxes each form and saddle to 0.01 eV/Å or for 110 steps, with a saddle kept from moving along its band. Any band still running 120 minutes into the search is stopped, and so is any relaxation at 180 minutes. Within one search, any second potential only recalculates the energies, with no atom moved, and its figures aren't given here.", "In hindsight, the atoms don't move in step in the hops whose moves are 3.17 and 1.00 Å; and 2.81 and 1.15 Å, though they're said to move together. At the top of each path, at least one of them has under a third of the fastest one's pace, for the length of its move."]}, "run_times": {"this_calculation": ["The learned potential PET-MAD, relaxations and nudged elastic bands for an interstitial's hops (49 atoms, at least 28 paths, minima and saddles relaxed again with 289 atoms): 2.1 h on 16 vCPUs (AMD EPYC).", "The learned potential PET-OMat, relaxations and nudged elastic bands for an interstitial's hops (49 atoms, at least 29 paths, minima and saddles relaxed again with 289 atoms): 71 min on 16 vCPUs (AMD EPYC).", "Together these used 53 vCPU-hours."]}}